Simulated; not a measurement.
{"material": "P-3m1 HfTe₂(0001) on I4/mcm Zr₂Ni(110)", "family": "joints between two conductors", "design": {"substrate": "Zr2Ni", "film": "HfTe2", "fit": 1}, "method": "One abrupt interface between two stoichiometric slabs in vacuum, at 0 K, with the film strained to the substrate. Indices are on the axes of each space group's standard setting. Each crystal was relaxed beforehand in r²SCAN+rVV10 in VASP. The learned potential PET-MAD ranked its faces and endings, and with D3 chose the arrangement, and but for magnetic metals and some other magnets set the film's thinning and inner displacements and each slab's far face, which DFT holds as they are. r²SCAN+rVV10 in our DFT code (PAW, 480 eV, dipole correction) relaxed up to 6 Å on each side of the interface, and the same atoms of each slab alone, for up to three pairs of endings. The values are those of the pair with the highest work of separation less the cost of its two cuts, which is the potential's less what the bare slabs gain in DFT.", "check_against_measurements": {"summary": "The works were compared with published values for 30 pairs. The 6 pairs of solid elements, whose values rest on estimated surface energies, were 0.27 J/m² off (root mean square), but the 24 of a metal on a carbide, nitride or boride, mostly measured as liquid drops and then raised by 28% (the median by which the solid metals' calculated surface energies exceed their liquids' measured surface tensions), were 1.3 J/m² too high on average, and their differences hardly beat predicting none (1.15 against 1.26 J/m²). The work functions of 41 faces, nearly all of elements, were 0.31 eV off, and 0.11 eV too low on average. Works between other compounds, and the distance, are unchecked. About a fifth of the library was added after this comparison: most of its magnets, ordered alloys and semimetals, every crystal of over 24 atoms, and those with Pr, Nd or a noble gas.", "properties": {"work of separation": {"bar": "missed, with an error in a change of 1.18 J/m², against a bar of 0.45 and 1.44 for predicting no change", "least_change_taken_as_resolved": "1.45 J/m²"}, "contact potential": {"bar": "missed, with an error in a change of 0.41 eV, against a bar of 0.30 and 0.82 for predicting no change", "least_change_taken_as_resolved": "0.45 eV"}}}, "warnings": ["Nothing tests how far the two crystals would react in time, or whether this interface could be grown. Other faces, endings or oxygen contents can give very different values."], "caution": "Some of these results are doubtful; see the notes after them.", "substrate": {"formula": "Zr2Ni", "space_group": "I4/mcm", "lattice_lengths_A": [6.451, 6.451, 5.235], "face": "(110)", "cells_in_the_ending": 1, "outer_planes_before_relaxing": "Zr₂, Zr at 1.5 Å, Ni₂ at 2.3 Å", "on_the_relaxed_bare_face": "each element's outermost atom lies at a depth of 0.0 Å for Zr and 2.1 Å for Ni", "bare_work_function_eV": 3.49}, "film": {"formula": "HfTe2", "space_group": "P-3m1", "lattice_lengths_A": [3.964, 3.964, 6.768], "face": "(0001)", "cells_in_the_ending": 1, "outer_planes_before_relaxing": "Te, Hf at 1.7 Å", "on_the_relaxed_bare_face": "each element's outermost atom lies at a depth of 0.0 Å for Te and 1.7 Å for Hf", "note": "The lattice lengths are the unstrained crystal's, and the bare levels the strained film's.", "bare_work_function_eV": 4.86}, "fit": "7 cells of HfTe₂(0001) on 4 of Zr₂Ni(110), with [1-540] along [001], in 95.5 Å² and 114 atoms; the film is strained by +0.4% and −0.2% in the plane and +0.0% along its normal", "values": {"work_of_separation_J_per_m2": 1.78, "shortest_distance_across_A": 2.81, "contact_potential_eV": 1.37}, "standard_errors": {}, "definitions": {"work_of_separation_J_per_m2": "The energy to part the interface into two relaxed slabs, with the film still strained.", "shortest_distance_across_A": "The shortest distance between an atom of the substrate and one of the film.", "contact_potential_eV": "The film's work function less the substrate's, on the bare faces that join."}, "search": ["the learned potential PET-MAD, with D3's dispersion, relaxed 32 placings of 2 pairs of endings, and has a work of separation of 1.82 J/m² for this one", "Zr₂Ni ends, before relaxing and in one cell of its face, in Zr₂, Zr at 1.5 Å, Ni₂ at 2.3 Å", "HfTe₂ ends, before relaxing and in one cell of its face, in Te, Hf at 1.7 Å"], "other_endings": ["in the same DFT with Zr₂Ni ending in Zr, Ni₂ at 0.8 Å, Zr at 1.6 Å, which ranks 0.48 J/m² behind: contact potential +1.25 eV and work of separation 1.31 J/m², with a bare work function of 3.61 eV for Zr₂Ni and Te–Ni nearest across (its joined cell's furthest atom, of Hf, moved 0.44 Å)"], "bonding": "shortest distance across 2.81 Å (Te–Zr, the film's atom first); contacts within 1.17 times their covalent radii and 0.7 Å of both atoms' shortest: Te–Zr 19.9 per nm² at 2.81–3.23 Å", "structure": {"cell_A": [[10.47, 0.0, 0.0], [5.235, 9.123, 0.0], [0.0, 0.0, 38.4]], "symbols": "Zr Ni Ni Zr Zr Zr Zr Ni Ni Zr Zr Zr Zr Ni Ni Zr Zr Zr Zr Ni Ni Zr Zr Zr Zr Ni Ni Zr Zr Zr Zr Ni Ni Zr Zr Zr Zr Ni Ni Zr Zr Zr Zr Ni Ni Zr Zr Zr Zr Ni Ni Zr Zr Zr Zr Ni Ni Zr Zr Zr Zr Ni Ni Zr Zr Zr Zr Ni Ni Zr Zr Zr Te Hf Te Te Hf Te Te Hf Te Te Hf Te Te Hf Te Te Hf Te Te Hf Te Te Hf Te Te Hf Te Te Hf Te Te Hf Te Te Hf Te Te Hf Te Te Hf Te", "substrate_atoms": 72, "positions_from_the_learned_potential_A": [[5.23, 2.28, 6.99], [3.92, 4.56, 7.62], [6.54, 4.57, 7.63], [2.62, 2.28, 8.46], [5.23, 3.77, 9.88], [5.23, 0.79, 9.88], [2.62, 2.28, 11.41], [6.54, 4.56, 12.2], [3.93, 4.56, 12.2], [5.24, 2.28, 12.99], [2.58, 3.74, 14.49], [2.6, 0.77, 14.51], [5.26, 2.23, 15.91], [3.84, 4.61, 16.64], [6.6, 4.67, 16.63], [2.6, 2.25, 17.73], [5.26, 3.83, 18.49], [5.44, 0.99, 19.02], [7.85, 6.85, 6.99], [1.31, 0.0, 7.62], [3.92, 0.0, 7.63], [5.23, 6.84, 8.46], [7.85, 8.33, 9.88], [7.85, 5.35, 9.88], [5.23, 6.84, 11.41], [3.93, 0.0, 12.2], [1.31, 0.0, 12.2], [7.85, 6.84, 12.99], [5.23, 8.37, 14.5], [5.23, 5.37, 14.46], [7.85, 6.96, 16.02], [1.3, 0.06, 16.89], [3.98, 0.07, 16.84], [5.18, 6.97, 17.69], [7.98, 8.47, 19.0], [7.65, 5.6, 18.98], [10.47, 2.28, 6.99], [9.16, 4.56, 7.62], [11.77, 4.57, 7.63], [7.85, 2.28, 8.46], [10.46, 3.77, 9.88], [10.46, 0.79, 9.88], [7.85, 2.28, 11.41], [11.78, 4.56, 12.2], [9.16, 4.56, 12.2], [10.47, 2.28, 12.99], [7.88, 3.75, 14.47], [7.87, 0.77, 14.52], [10.46, 2.27, 16.07], [9.12, 4.64, 16.8], [11.72, 4.57, 16.81], [7.9, 2.33, 17.7], [10.28, 3.9, 18.98], [10.45, 0.85, 19.28], [13.09, 6.85, 6.99], [6.54, 0.0, 7.62], [9.16, 0.0, 7.63], [10.47, 6.84, 8.46], [13.08, 8.33, 9.88], [13.08, 5.35, 9.88], [10.47, 6.84, 11.41], [9.16, 0.0, 12.2], [6.54, 0.0, 12.2], [13.09, 6.84, 12.99], [10.48, 8.35, 14.49], [10.46, 5.37, 14.51], [13.06, 6.88, 16.0], [6.58, 0.02, 16.84], [9.17, 0.02, 16.89], [10.47, 6.89, 17.63], [13.08, 8.22, 19.01], [13.04, 5.17, 18.95], [10.43, 0.82, 31.41], [2.21, 0.37, 29.66], [5.95, 7.76, 27.92], [10.44, 0.81, 24.75], [1.81, 0.38, 22.67], [5.88, 7.48, 20.81], [4.44, 6.03, 31.41], [6.69, 5.59, 29.66], [5.2, 3.85, 27.92], [4.39, 6.14, 24.54], [6.65, 5.66, 23.0], [5.19, 3.84, 21.3], [11.92, 8.63, 31.41], [14.17, 8.19, 29.66], [12.68, 6.46, 27.92], [12.12, 8.69, 24.66], [14.37, 8.53, 22.68], [12.6, 6.58, 21.44], [11.18, 4.73, 31.41], [2.96, 4.28, 29.66], [11.93, 2.55, 27.92], [11.14, 4.52, 24.67], [2.94, 4.21, 23.05], [1.72, 2.66, 20.86], [8.18, 7.33, 31.41], [10.43, 6.89, 29.66], [8.94, 5.16, 27.92], [8.04, 7.46, 24.65], [10.44, 6.88, 23.34], [9.1, 5.15, 21.43], [7.44, 3.42, 31.41], [9.69, 2.98, 29.66], [8.19, 1.25, 27.92], [7.57, 3.43, 24.54], [9.85, 2.64, 22.69], [7.99, 1.43, 20.82], [3.7, 2.12, 31.41], [5.95, 1.68, 29.66], [9.69, 9.06, 27.92], [3.65, 1.98, 24.52], [6.06, 1.67, 23.0], [9.61, 8.92, 21.43]], "relaxed_positions_A": [[5.23, 2.28, 6.99], [3.92, 4.56, 7.62], [6.54, 4.57, 7.63], [2.62, 2.28, 8.46], [5.23, 3.77, 9.88], [5.23, 0.79, 9.88], [2.62, 2.28, 11.41], [6.54, 4.56, 12.2], [3.93, 4.56, 12.2], [5.24, 2.28, 12.99], [2.58, 3.74, 14.5], [2.61, 0.76, 14.5], [5.28, 2.19, 15.85], [3.87, 4.59, 16.63], [6.58, 4.65, 16.6], [2.63, 2.2, 17.69], [5.29, 3.66, 18.46], [5.46, 0.87, 18.92], [7.85, 6.85, 6.99], [1.31, 0.0, 7.62], [3.92, 0.0, 7.63], [5.23, 6.84, 8.46], [7.85, 8.33, 9.88], [7.85, 5.35, 9.88], [5.23, 6.84, 11.41], [3.93, 0.0, 12.2], [1.31, 0.0, 12.2], [7.85, 6.84, 12.99], [5.22, 8.35, 14.51], [5.23, 5.36, 14.44], [7.85, 6.95, 16.03], [1.31, 0.05, 16.89], [3.98, 0.01, 16.78], [5.17, 6.92, 17.65], [8.01, 8.43, 19.02], [7.57, 5.55, 18.97], [10.47, 2.28, 6.99], [9.16, 4.56, 7.62], [11.77, 4.57, 7.63], [7.85, 2.28, 8.46], [10.46, 3.77, 9.88], [10.46, 0.79, 9.88], [7.85, 2.28, 11.41], [11.78, 4.56, 12.2], [9.16, 4.56, 12.2], [10.47, 2.28, 12.99], [7.88, 3.76, 14.47], [7.9, 0.78, 14.5], [10.46, 2.29, 16.08], [9.12, 4.64, 16.79], [11.74, 4.55, 16.83], [7.92, 2.3, 17.63], [10.28, 3.88, 19.0], [10.48, 0.84, 19.26], [13.09, 6.85, 6.99], [6.54, 0.0, 7.62], [9.16, 0.0, 7.63], [10.47, 6.84, 8.46], [13.08, 8.33, 9.88], [13.08, 5.35, 9.88], [10.47, 6.84, 11.41], [9.16, 0.0, 12.2], [6.54, 0.0, 12.2], [13.09, 6.84, 12.99], [10.48, 8.34, 14.48], [10.47, 5.37, 14.51], [13.08, 6.84, 16.02], [6.61, -0.04, 16.78], [9.2, 0.02, 16.87], [10.47, 6.84, 17.62], [13.13, 8.18, 19.01], [13.16, 5.1, 18.97], [10.43, 0.84, 31.39], [2.21, 0.4, 29.64], [5.95, 7.79, 27.9], [10.43, 0.83, 24.72], [1.84, 0.39, 22.65], [5.8, 7.48, 20.73], [4.44, 6.06, 31.39], [6.69, 5.61, 29.64], [5.2, 3.88, 27.9], [4.36, 6.13, 24.52], [6.61, 5.77, 22.94], [5.22, 3.9, 21.25], [11.92, 8.66, 31.39], [14.17, 8.22, 29.64], [12.68, 6.49, 27.9], [12.12, 8.72, 24.64], [14.36, 8.53, 22.66], [12.58, 6.59, 21.4], [11.17, 4.75, 31.39], [2.95, 4.31, 29.64], [11.93, 2.58, 27.9], [11.14, 4.54, 24.64], [2.9, 4.16, 22.97], [1.78, 2.62, 20.78], [8.18, 7.36, 31.39], [10.43, 6.92, 29.64], [8.94, 5.18, 27.9], [8.05, 7.49, 24.63], [10.45, 6.91, 23.32], [9.12, 5.2, 21.38], [7.43, 3.45, 31.39], [9.68, 3.01, 29.64], [8.19, 1.27, 27.9], [7.56, 3.5, 24.5], [9.85, 2.67, 22.65], [8.0, 1.48, 20.74], [3.7, 2.15, 31.39], [5.95, 1.7, 29.64], [9.68, 9.09, 27.9], [3.69, 2.0, 24.51], [6.12, 1.71, 22.95], [9.63, 8.94, 21.41]], "largest_force_eV_per_A": 0.034}, "notes_on_the_results": {"warnings": ["HfTe₂ has few states at its Fermi level, which its faces, strain or doping can therefore move, and it's calculated without spin–orbit coupling."]}, "run_times": ["structure search with the learned potential PET-MAD and D3 (114 atoms): 172 s on 16 vCPUs (AMD EPYC).", "r²SCAN+rVV10 relaxation of a slab in our DFT code, 5 runs (42 to 114 atoms): 45 to 578 s each on 16 vCPUs (Intel Xeon).", "r²SCAN+rVV10 single point of a slab in our DFT code, 2 runs (114 atoms): 430 to 554 s each on 60 vCPUs (AMD EPYC, Intel Xeon).", "r²SCAN+rVV10 single point of a slab in our DFT code, 3 runs (42 to 72 atoms): 233 to 779 s each on 16 vCPUs (Intel Xeon)."]}